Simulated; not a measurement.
{"formula": "Zn2O(SO4)", "space_group": "C2/m", "property": "phonon spectrum", "method": {"name": "harmonic phonons by finite displacements in r²SCAN", "program": "Our DFT code for the forces and phonopy 4.13 for the interpolation, with our own scripts for the force constants and sums", "known_error": "In our tests of r²SCAN, 11 of 136 crystals with a measured structure had an imaginary mode, and in 7 crystals whose lowest mode was at 20i to 73i cm⁻¹, VASP's lay within 9 cm⁻¹ of it."}, "notes": ["The force constants are from frozen waves at 6 distinct wavevectors, on a superlattice that is at least 11 Å across.", "The LO–TO splitting is from Born charges and ε∞ found by perturbation theory in our DFT code with r²SCAN.", "The optical frequencies at Γ are without the shift of the longitudinal modes.", "The zone's boundary is listed only where a wave doubles the cell.", "The dispersion's lines are in the reciprocal axes of the conventional cell, and run from Γ up to the wave that doubles the primitive cell. A point with * is interpolated, which is least sure for the lowest branches, and can make a real mode imaginary. At ζ = 0 the longitudinal modes have their shift for that direction.", "A negative frequency is an imaginary one.", "Wavevectors q are in the reciprocal axes of the conventional cell.", "The remaining notes are on the crystal's structure and ground state.", "The gap in r²SCAN is typically 20 to 30% too narrow, by our tests."], "caution": "Some of these results are doubtful; see the notes after them.", "structure": {"cell": {"a": 9.685, "b": 6.172, "c": 7.626, "beta": 119.27}, "sites": [["Zn", "4e", 0.25, 0.25, 0], ["Zn", "4i", 0.0718, 0, 0.2184], ["S", "4i", 0.3886, 0, 0.6877], ["O", "4i", 0.1539, 0, 0.0294], ["O", "4i", 0.2811, 0, 0.4711], ["O", "4i", 0.3023, 0, 0.8028], ["O", "8j", -0.006, 0.3058, 0.7433]], "relaxed_in": "r²SCAN", "starting_structure": "a calculated one from the Open Quantum Materials Database"}, "values": {"has_imaginary_modes": true, "most_imaginary_frequency_cm-1": -50, "most_imaginary_at": "q = (1, 0, 0)", "highest_frequency_cm-1": 1283, "optical_frequencies_at_gamma_cm-1": [-25, 67, 87, 96, 108, 119, 119, 120, 126, 133, 150, 155, 156, 159, 187, 214, 219, 242, 305, 310, 317, 377, 408, 429, 429, 450, 462, 559, 589, 593, 600, 601, 614, 615, 630, 637, 659, 984, 991, 1036, 1039, 1070, 1085, 1184, 1196], "highest_longitudinal_frequency_at_gamma_cm-1": 1282, "frequencies_at_zone_boundary_cm-1": {"q = (1, 0, 0)": [-50, 36, 47, 85, 88, 91, 97, 98, 117, 121, 123, 129, 146, 151, 155, 155, 176, 182, 193, 241, 243, 303, 314, 321, 378, 393, 424, 427, 459, 462, 553, 586, 594, 595, 607, 609, 636, 637, 653, 661, 986, 990, 1032, 1048, 1100, 1133, 1176, 1203], "q = (1, 0, 1/2)": [-47, 48, 58, 76, 81, 88, 103, 106, 106, 119, 129, 130, 153, 156, 158, 169, 174, 180, 191, 226, 227, 308, 310, 325, 376, 396, 419, 431, 452, 464, 553, 586, 599, 599, 602, 604, 634, 638, 653, 672, 985, 990, 1039, 1040, 1084, 1152, 1181, 1186], "q = (0, 0, 1/2)": [-25, 40, 49, 70, 86, 87, 90, 99, 114, 121, 125, 127, 147, 152, 154, 155, 161, 182, 190, 234, 283, 303, 311, 321, 374, 428, 431, 438, 453, 462, 557, 593, 595, 607, 609, 611, 615, 633, 638, 659, 989, 991, 1036, 1039, 1075, 1083, 1181, 1283], "q = (1/2, 1/2, 0)": [49, 57, 75, 77, 80, 86, 91, 111, 115, 116, 126, 128, 137, 151, 152, 168, 198, 207, 213, 222, 259, 265, 286, 297, 387, 395, 436, 440, 457, 459, 569, 586, 597, 598, 608, 611, 636, 638, 650, 653, 985, 987, 1043, 1059, 1080, 1116, 1194, 1200], "q = (1/2, 1/2, 1/2)": [54, 54, 75, 75, 95, 102, 102, 107, 108, 120, 124, 133, 142, 150, 150, 173, 196, 205, 210, 216, 263, 270, 283, 294, 387, 388, 437, 437, 456, 461, 572, 591, 597, 598, 605, 609, 636, 636, 646, 655, 986, 987, 1051, 1055, 1090, 1107, 1197, 1198]}, "dispersion_cm-1": {"(ζ, 0, 0)": {"ζ = 0": [-25, 0, 0, 0, 67, 87, 100, 108, 119, 119, 126, 133, 146, 150, 156, 159, 161, 187, 214, 242, 251, 305, 310, 330, 377, 429, 429, 442, 450, 463, 559, 592, 593, 600, 611, 614, 615, 637, 643, 659, 987, 991, 1036, 1039, 1070, 1111, 1184, 1244], "ζ = 1/2*": [-34, 50, 55, 61, 82, 83, 102, 105, 113, 115, 115, 131, 145, 150, 157, 160, 168, 183, 191, 231, 263, 306, 311, 325, 376, 424, 425, 429, 454, 463, 565, 570, 593, 600, 608, 609, 631, 639, 649, 657, 986, 991, 1033, 1043, 1085, 1118, 1180, 1229], "ζ = 1": [-50, 36, 47, 85, 88, 91, 97, 98, 117, 121, 123, 129, 146, 151, 155, 155, 176, 182, 193, 241, 243, 303, 314, 321, 378, 393, 424, 427, 459, 462, 553, 586, 594, 595, 607, 609, 636, 637, 653, 661, 986, 990, 1032, 1048, 1100, 1133, 1176, 1203]}, "(0, ζ, 0)": {"ζ = 0": [0, 0, 0, 28, 68, 87, 96, 108, 119, 120, 120, 126, 133, 150, 155, 156, 182, 204, 214, 219, 242, 310, 317, 333, 377, 408, 429, 436, 450, 462, 559, 589, 593, 601, 604, 614, 615, 630, 637, 693, 984, 991, 1036, 1070, 1085, 1132, 1184, 1196], "ζ = 1/2*": [44, 48, 67, 71, 80, 94, 100, 112, 119, 123, 129, 132, 134, 151, 153, 176, 197, 201, 209, 218, 269, 271, 279, 294, 387, 388, 434, 439, 457, 460, 559, 594, 599, 600, 609, 617, 628, 638, 640, 663, 986, 988, 1042, 1069, 1102, 1105, 1188, 1192], "ζ = 1": [-50, 36, 47, 85, 88, 91, 97, 98, 117, 121, 123, 129, 146, 151, 155, 155, 176, 182, 193, 241, 243, 303, 314, 321, 378, 393, 424, 427, 459, 462, 553, 586, 594, 595, 607, 609, 636, 637, 653, 661, 986, 990, 1032, 1048, 1100, 1133, 1176, 1203]}, "(0, 0, ζ)": {"ζ = 0": [-25, 0, 0, 0, 67, 87, 99, 108, 119, 119, 123, 126, 137, 150, 156, 159, 169, 187, 214, 242, 265, 305, 310, 320, 377, 429, 429, 438, 450, 466, 559, 589, 593, 600, 614, 615, 615, 635, 637, 659, 988, 991, 1036, 1039, 1070, 1088, 1184, 1282], "ζ = 1/4*": [-25, 28, 30, 64, 68, 89, 96, 102, 118, 119, 125, 125, 133, 151, 153, 158, 170, 189, 205, 232, 277, 304, 311, 321, 376, 428, 431, 438, 451, 464, 557, 591, 593, 603, 612, 614, 615, 633, 637, 659, 988, 991, 1036, 1039, 1072, 1086, 1182, 1283], "ζ = 1/2": [-25, 40, 49, 70, 86, 87, 90, 99, 114, 121, 125, 127, 147, 152, 154, 155, 161, 182, 190, 234, 283, 303, 311, 321, 374, 428, 431, 438, 453, 462, 557, 593, 595, 607, 609, 611, 615, 633, 638, 659, 989, 991, 1036, 1039, 1075, 1083, 1181, 1283]}}, "density_of_states": {"bin_width_cm-1": 100, "percent_of_modes": [13, 23, 9, 7, 9, 7, 13, 0, 0, 4, 7, 5, 1], "percent_imaginary": 0.8}, "mean_frequency_cm-1": null, "zero_point_energy_meV_per_atom": null, "vibrational_entropy_J_per_K_mol_atoms": null, "isochoric_heat_capacity_J_per_K_mol_atoms": null}, "ground_state": {"method": "r²SCAN", "program": "our DFT code", "energy_above_hull_meV_per_atom": 14, "magnetic_order": "none"}, "notes_on_the_results": {"notes": ["There are imaginary modes at 4 of the 6 wavevectors that were calculated. The lowest calculated mode is 50i cm⁻¹ at the zone-boundary point q = (1, 0, 0). It has 89% of its kinetic energy on Zn. Zn moves furthest. So the crystal would distort at 0 K, unless zero-point motion prevents it. Heat can make such a structure stable, which harmonic phonons can't show.", "The sums over the modes don't count as values, since they need every mode to be real. With every imaginary mode, which is 0.8% of all, taken as a real one of the same size, the sums over the zone give a mean frequency of 438 cm⁻¹, a zero-point energy of 81.4 meV per atom, and at 298 K an entropy of 21.2 and a heat capacity of 17.3 J/(K·mol of atoms). The lowest gap in the spectrum runs from 333 to 374 cm⁻¹."]}, "run_times": {"this_property": ["Our DFT code, r²SCAN single point, 33 runs (16 atoms, 4×4×4 k-mesh): 14 to 20 s each on 4 vCPUs (AMD EPYC), summing to 10 min.", "Our DFT code, r²SCAN single point, 97 runs (32 atoms, 32 k-points): 7 to 17 s each on 16 vCPUs (AMD EPYC), summing to 19 min.", "Our DFT code, r²SCAN DFPT permittivity and Born charges with their ground state (16 atoms, 48 k-points, further k-points of its own for the field's response): 17 s on 16 vCPUs (AMD EPYC).", "phonopy, phonon spectrum and thermal properties from given force constants (16 atoms): 9 s on 4 vCPUs (AMD EPYC).", "phonopy, phonon density of states from given force constants (16 atoms): 5 s on 4 vCPUs (AMD EPYC).", "phonopy, phonon dispersion from given force constants (16 atoms): 2 s on 4 vCPUs (AMD EPYC).", "Together these used 5.9 vCPU-hours."]}}